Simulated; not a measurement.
{"formula": "Ca2PdZn", "space_group": "P4/mmm", "property": "orbital make-up of the electronic states", "method": {"name": "r²SCAN, with Löwdin's projections of the states", "program": "our DFT code", "known_error": "In our tests on 61 crystals, our DFT code and VASP agreed within 0.05 eV on a centre and 1 point on a share nine times in ten, but another choice of orbitals often changes a share by 10 to 60% of itself, and typically moves a centre by 0.1 eV, or by 0.3 for an early metal's d and 0.7 for a metal's p."}, "notes": ["Our DFT code projects the states on free atoms' orbitals, made orthogonal by Löwdin's method, and our own script averages over energy, so counts and shares are approximate.", "A shell's centre is the mean energy of the middle 80% of its filled states, over all its element's atoms, and its marks are the means around their 10% and 90% points. Its count includes its share of the bonds, so a formally empty shell has one too.", "In our tests against measurement (in arXiv:1505.05245 and arXiv:2007.11150), r²SCAN put the d states of Zn and Cd 1.6 to 3.2 eV too high.", "Energies are from the Fermi level, and states are counted down to −12 eV, or −17 for Zn 3d. A shell may have gaps between its marks, so its centre is a mean and needn't be a level. Weight in a distant band can pull a mark far out, and the centre too.", "Densities of states are of both spins, and are converged to about 5%, except beside narrow peaks and in dips. Those at the Fermi level are averaged over about 0.1 eV, so beside a steep edge they take in its tail.", "The empty d shell of Ca is projected on for the shares, and not for the counts.", "The d shell of Ca is wide enough to take in part of the neighbours' states, so its weight at the Fermi level can be too high."], "caution": "Some of these results are doubtful; see the notes after them.", "structure": {"cell": {"a": 5.013, "c": 3.628}, "sites": [["Ca", "2e", 0, 0.5, 0.5], ["Pd", "1a", 0, 0, 0], ["Zn", "1c", 0.5, 0.5, 0]], "relaxed_in": "r²SCAN", "starting_structure": "a calculated one from the Alexandria database"}, "values": {"filled_shells": {"Pd 4d": {"electrons_per_atom": 9.7, "centre_eV": -2.71, "lower_mark_eV": -3.1, "upper_mark_eV": -2.2}, "Zn 3d": {"electrons_per_atom": 10.0, "centre_eV": -7.41, "lower_mark_eV": -7.5, "upper_mark_eV": -7.3}}, "states_at_the_fermi_level_per_eV_per_atom": 0.63, "mean_states_per_eV_per_atom_in_ranges_from_the_fermi_level": {"−1.5 to 0 eV": 0.39, "−0.3 to 0 eV": 0.56, "0 to 0.3 eV": 0.66, "0 to 1.5 eV": 0.55}, "shares_at_the_fermi_level_percent": {"Ca 3d": 52, "Pd 4d": 4, "the rest": 44}, "states_at_the_fermi_level_per_eV_per_atom_of_its_element": {"Ca 3d": 0.65, "Pd 4d": 0.098, "Zn 3d": 0.006}}, "ground_state": {"method": "r²SCAN", "program": "our DFT code", "energy_above_hull_meV_per_atom": 97, "magnetic_order": "none"}, "notes_on_the_results": {"notes": ["Within 1.5 eV of the Fermi level the density of states, per eV and atom and averaged over about 0.1 eV, is highest (0.67) at +0.15 eV. Within 1.5 eV of the Fermi level it is lowest (0.25) at −1.15 eV.", "The rest of the states lies in shells that aren't named, such as most elements' outer s, or in no orbital, as between the atoms. At the Fermi level it is so large that the named shells are a poor description. Most metals' empty p shells aren't projected on, so their neighbours' counts and shares take in part of that weight.", "The remaining notes are on the crystal's structure and ground state.", "Another structure of this formula, one from OQMD in space group P2_1/m, lies 96 meV per atom below the crystal."]}, "run_times": {"this_property": ["Our DFT code, r²SCAN single point with density of states, 2 runs (4 atoms, 490 k-points, 3,042-point k-mesh for the density of states): 23 to 24 s each on 4 vCPUs (Intel Xeon).", "Of these, the runs added for the analysis of the shells (methods run: r²SCAN) used 92 vCPU-seconds.", "Of these, the runs added for the analysis of the Fermi level (methods run: r²SCAN) used 96 vCPU-seconds.", "A calculation may also rest on runs that weren't added for it."]}}